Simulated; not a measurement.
{"formula": "ZrPd15Sn4", "space_group": "P4/mmm", "property": "electric field gradients and quadrupole couplings", "method": {"name": "r²SCAN", "program": "our DFT code", "known_error": "In our tests on 74 crystals, 83 quadrupole couplings of various elements lay typically 10% from the measured ones, and within 25% four times in five, though small ones can be far off."}, "notes": ["The gradients are for atoms at rest. Vzz is the tensor's principal value of largest size. A coupling is the size of eQVzz/h, for the isotope's tabulated quadrupole moment Q (Stone, IAEA, INDC(NDS)-0833, 2021). A site's number counts its element's sites in the structure's order.", "Spin–orbit coupling is left out, which can move the gradients at and beside Sn. In our tests it moved some heavy elements' by next to nothing, and Bi's in Bi₂Se₃ by over half."], "caution": "Some of these results are doubtful; see the notes after them.", "structure": {"cell": {"a": 4.003, "c": 19.994}, "sites": [["Zr", "1a", 0, 0, 0], ["Pd", "1c", 0.5, 0.5, 0], ["Pd", "2e", 0, 0.5, 0.5], ["Pd", "2h", 0.5, 0.5, 0.1992], ["Pd", "2h", 0.5, 0.5, 0.3995], ["Pd", "4i", 0, 0.5, 0.0987], ["Pd", "4i", 0, 0.5, 0.2997], ["Sn", "2g", 0, 0, 0.2014], ["Sn", "2g", 0, 0, 0.4006]], "relaxed_in": "r²SCAN", "starting_structure": "a calculated one from the Alexandria database"}, "values": {"sites": {"Zr": {"Vzz_1e21_V_per_m2": 0.88, "asymmetry": 0.0, "isotope": "91Zr", "quadrupole_coupling_size_MHz": 3.74, "highest_NQR_line_MHz": 1.12}, "Pd1": {"Vzz_1e21_V_per_m2": -10.1, "asymmetry": 0.0, "Vzz_axis": "along c", "isotope": "105Pd", "quadrupole_coupling_size_MHz": 161, "highest_NQR_line_MHz": 48.2}, "Pd2": {"Vzz_1e21_V_per_m2": -8.12, "asymmetry": 0.01, "Vzz_axis": "at right angles to c", "isotope": "105Pd", "quadrupole_coupling_size_MHz": 130, "highest_NQR_line_MHz": 38.9}, "Pd3": {"Vzz_1e21_V_per_m2": -8.42, "asymmetry": 0.0, "Vzz_axis": "along c", "isotope": "105Pd", "quadrupole_coupling_size_MHz": 134, "highest_NQR_line_MHz": 40.3}, "Pd4": {"Vzz_1e21_V_per_m2": -8.07, "asymmetry": 0.0, "Vzz_axis": "along c", "isotope": "105Pd", "quadrupole_coupling_size_MHz": 129, "highest_NQR_line_MHz": 38.6}, "Pd5": {"Vzz_1e21_V_per_m2": -9.16, "asymmetry": 0.06, "Vzz_axis": "at right angles to c", "isotope": "105Pd", "quadrupole_coupling_size_MHz": 146, "highest_NQR_line_MHz": 43.8}, "Pd6": {"Vzz_1e21_V_per_m2": -8.66, "asymmetry": 0.04, "Vzz_axis": "at right angles to c", "isotope": "105Pd", "quadrupole_coupling_size_MHz": 138, "highest_NQR_line_MHz": 41.4}, "Sn1": {"Vzz_1e21_V_per_m2": 0.41, "asymmetry": 0.0}, "Sn2": {"Vzz_1e21_V_per_m2": 0.07, "asymmetry": 0.0}}}, "ground_state": {"method": "r²SCAN", "program": "our DFT code", "energy_above_hull_meV_per_atom": 0, "magnetic_order": "none"}, "notes_on_the_results": {"notes": ["By Löwdin's projections, Pd1's d orbitals hold 9.30 electrons, and dxy + dx²−y² − (dxz + dyz)/2 − dz² is −0.07, with z along the axis of Vzz; Pd5's d orbitals hold 9.34 electrons, and dxy + dx²−y² − (dxz + dyz)/2 − dz² is −0.05, with z along the axis of Vzz; Pd6's d orbitals hold 9.37 electrons, and dxy + dx²−y² − (dxz + dyz)/2 − dz² is −0.06, with z along the axis of Vzz. These counts move charge from anions to cations, so they compare only between sites with like neighbours, and to about 0.03 electron. A positive imbalance makes Vzz more positive, but uneven p orbitals, which aren't counted, often outweigh it.", "The gradient at Pd1, Pd2, Pd3, Pd4, Pd5 and Pd6 is what is left of large parts that cancel. In our repeats of gradients over 0.3 × 10²¹ V/m² that passed our other checks, our DFT code's and VASP's sizes differed by over a quarter at 3 of 36 sites of Pd and 12 of 55 of Pt.", "At Zr, Sn1 and Sn2, a coarser mesh of k-points may change the gradient by up to a quarter, or by 0.04 × 10²¹ V/m² where it is small."]}, "run_times": {"this_property": ["Our DFT code, r²SCAN single point with electric field gradients, 2 runs (20 atoms): 23 s (288 k-points) and 44 s (576 k-points) on 16 vCPUs (Intel Xeon).", "Our DFT code, r²SCAN single point (20 atoms, 676 k-points): 61 s on 16 vCPUs (Intel Xeon).", "Together these used 34 vCPU-minutes."]}}